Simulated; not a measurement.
{"formula": "Au2O3", "space_group": "Fdd2", "property": "point defect", "of": {"defect": "N on O's site", "site": ["O", "16b", 0.0188, 0.3321, 0.1348]}, "method": {"name": "HSE06 supercell at one k-point, with the atoms held where r²SCAN left them after a search in PBEsol, and corrected for its size", "program": "VASP 6.6.1, with our DFT code for the band gap and the permittivities, and pydefect 0.10.1 for the correction", "known_error": "Only two deep acceptors' levels were checked, which were 0.06 and 0.13 eV deeper than measured."}, "notes": ["Only the nearest neighbours are listed, so longer bonds may be left out.", "The remaining notes are on the crystal's structure and ground state.", "In our tests on compounds of Rh, Ir, Pd, Pt or Au with oxygen or a halogen, the gap in r²SCAN was typically 30 to 50% narrower than HSE06's, which may itself be too wide."], "caution": "Some of these results are doubtful; see the notes after them.", "structure": {"cell": {"a": 10.539, "b": 12.871, "c": 3.907}, "sites": [["Au", "16b", 0.1168, 0.2045, 0], ["O", "8a", 0, 0, 0.0648], ["O", "16b", 0.0188, 0.3321, 0.1348]], "relaxed_in": "r²SCAN", "starting_structure": "a measured one from the Crystallography Open Database"}, "values": {"host_band_gap_eV": 2.52, "stable_charges": [0, -1], "transition_levels": [{"charges": "0/-1", "above_valence_band_eV": 1.99, "below_conduction_band_eV": 0.52}]}, "ground_state": {"method": "r²SCAN", "program": "our DFT code", "energy_above_hull_meV_per_atom": 0, "magnetic_order": "none"}, "notes_on_the_results": {"notes": ["Charges from +1 to −1 were calculated, in a supercell of 80 atoms whose images lie 10.5 Å apart. There, at one mean-value k-point, away from Γ, VASP relaxed ten defect structures with PBEsol, and then, with r²SCAN, the best at each charge that the defect held. A relaxation stops, often at its first step in the second functional, once it is predicted to gain under 4 meV more in the first or 8 meV in the second, and that gain is counted. One that runs out of steps may have up to 50 meV left. The size correction (after Kumagai and Oba) uses a static permittivity of 6.1 to 11.2 by axis. Of two sites it is on the one that is lowest at a charge of −1, by 0.76 eV in PBEsol. Its other charges were started only there, and on another site its levels may differ.", "VASP then ran HSE06 on four of the defect's structures and on the perfect cell, with the atoms held. Those are the states that were stable in r²SCAN or might become so, and the hybrid hasn't tested any other charge. The valence-band top is the perfect cell's highest level, moved by r²SCAN's step from its k-point to the true top, and the gap of 2.5 eV is HSE06's by our DFT code. These values leave out spin–orbit coupling, which narrows the ground state's gap by 0.02 eV.", "As the Fermi level rises through the gap, the defect's charge goes from 0 to −1. (0/−1) lies 1.99 eV above the valence-band top and 0.52 eV below the conduction-band bottom. No positive state was found to be stable in the gap (though the crossing (+1/0) lies only 0.29 eV inside the valence band).", "Counting from the valence-band top, the study from r²SCAN's energies, in the same gap, has (+1/0) at 0.38 eV; (0/−1) at 1.94 eV.", "At a charge of −1, it has 3 Au at 1.99 to 2.04 Å, where O had 3 Au at 2.01 to 2.07 Å. At a charge of 0, with one unpaired electron and 74% of the atoms' spin on one N, it has 3 Au at 1.97 to 2.01 Å, where O had 3 Au at 2.01 to 2.07 Å.", "At a charge of +1, HSE06 leaves a force of 0.8 eV/Å, net of any in the perfect cell, on an atom of a localised state that misses being stable by 0.29 eV, so that state might gain up to some tenths of an eV by relaxing.", "HSE06 often makes so wide a gap too narrow, by a few tenths of an eV or, in the widest, by over 2 eV, so levels may lie further from one edge or both than is given, and one just inside the true gap may be missed."]}, "run_times": {"this_property": ["Our DFT code, r²SCAN single point (10 atoms, 81 k-points): 7 s on 4 vCPUs (AMD EPYC).", "Our DFT code, HSE06 single point with band energies (10 atoms, 162 k-points, bands at 3 k-points): 98 s on 16 vCPUs (AMD EPYC).", "Our DFT code, r²SCAN single point with band energies (10 atoms, 192 k-points, bands at 4 k-points): 13 s on 4 vCPUs (AMD EPYC).", "Our DFT code, r²SCAN DFPT Γ-point phonons, permittivity and Born charges with their ground state (10 atoms, 160 k-points, further k-points of its own for the field's response): 37 s on 16 vCPUs (AMD EPYC).", "pydefect, finite-size charge corrections, 17 runs: 2 to 3 s each on 4 vCPUs (AMD EPYC), summing to 43 s.", "Its runs, timed or not, include those on the perfect crystal, and the semilocal search for the defect's structures."]}}